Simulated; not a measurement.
{"formula": "RbLiSeCl6", "space_group": "P312", "property": "Bader charges", "method": {"name": "r²SCAN+rVV10, with Bader's analysis of the density", "program": "our DFT code", "known_error": "In our tests on over 100 crystals, our DFT code's and VASP's mean charges of an element differed by 0.01 e in the median, and by about 0.3 e at most, in perchlorates, where our DFT code's match a calculation with all the electrons."}, "notes": ["A Bader charge is not an oxidation state: in a salt it's usually smaller, and in an alloy it also counts how the atoms share the space.", "Our own script averages the atoms' charges, and gives any maximum of the density on a bond between two like atoms of a non-metal or metalloid to those atoms.", "The remaining notes are on the crystal's structure and ground state.", "The gap of a halide in r²SCAN+rVV10 is typically 25 to 35% too narrow, by our tests."], "structure": {"cell": {"a": 6.397, "c": 7.25}, "sites": [["Rb", "1a", 0, 0, 0], ["Li", "1d", "1/3", "2/3", 0.5], ["Se", "1f", "2/3", "1/3", 0.5], ["Cl", "6l", 0.3725, 0.0129, 0.6929]], "relaxed_in": "r²SCAN+rVV10", "starting_structure": "a calculated one from the Alexandria database"}, "values": {"mean_charges_e": {"Rb": 0.89, "Li": 0.91, "Se": 1.31, "Cl": -0.52}, "mean_basin_volumes_Å3": {"Rb": 28.5, "Li": 3.5, "Se": 13.5, "Cl": 31.8}}, "ground_state": {"method": "r²SCAN+rVV10", "program": "our DFT code", "energy_above_hull_meV_per_atom": 68, "magnetic_order": "none"}, "notes_on_the_results": {"notes": ["The basins leave out 8% of the cell, where the density is under 0.001 electrons per bohr³."]}, "run_times": {"this_property": ["Our DFT code, r²SCAN+rVV10 single point with Bader charges (9 atoms, 180 k-points): 33 s on 4 vCPUs (Intel Xeon)."]}}